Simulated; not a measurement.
{"material": "amorphous AlN", "defect": "N vacancy", "method": "These results are calculated by density functional theory, in the hybrid HSE06 unless a key names another functional. The film is modelled by 6 periodic cells, with no surface, which were chosen from 12 for a low energy and a wide gap. First the learned potential PET-MAD-S 1.6 quenched them from the melt at about 100 K/ps, with springs to keep hot anions from pairing. r²SCAN then aged each by keeping whichever of over 100 local disturbances lowered it, and r²SCAN+rVV10 relaxed it to zero stress. Plain r²SCAN then relaxed its atoms once more. Each site is a random N atom of a cell. The film only relaxes about the defect, and isn't melted or annealed with it. The search can move the defect by a bond or more, and to another place at each charge. Our plane-wave PAW DFT code relaxed each charge at fixed volume and spin, first in r²SCAN (500 eV) from distorted starts and from the neighbouring charges' structures, and then in HSE06 (450 eV) from the best of those, at the k-point (¼, ¼, ¼), with Γ too for the band edges. Spin–orbit coupling and zero-point motion are left out. Charged cells have Kumagai and Oba's correction, and vertical levels that of Gake et al., both in our own code, with the film's dielectric constants from perturbation theory in r²SCAN, at Γ in one to three of its cells.", "known_error": "In our tests, mostly on vacancies, H and main-group guests in oxides and nitrides, a site's thermodynamic level in HSE06 moved by 0.05 eV in VASP at the same structures (root mean square), by 0.2 in a cell four times as large, and by 0.2 with 60% more starts, which moved a mean of six sites by 0.1. Most hardly moved, and a few by 1 eV or more. Those starts moved HSE06's vertical levels by 0.4 eV, and formation energies in both HSE06 and r²SCAN by 0.2, apart from two sites in Si₃N₄. Where we compared them, HSE06's gaps of such cells lay from about 1.5 eV under measured ones (SiO₂ and AlN) to about 1 over (Nb₂O₅), so whether a level near an edge is in a real film's gap isn't settled.", "check_against_measurements": "We found no measured level of an identified defect in an amorphous nitride. In HSE06, eleven vertical levels in amorphous oxides were 0.9 eV from measured absorption, photoemission and detrapping energies (root mean square), which misses our bar of 0.6, though an absorption also has the attraction that these leave out. The error in a change was 1.2 eV, against 2.1 for predicting none. HSE06's thermodynamic levels in two silicate glasses failed against redox potentials in melts: under 80% of pairs were in order, and changes were worse than predicting none. A melt compensates each charge and these cells don't, and the errors follow the defect's charge, by about 1 eV for each unit.", "definitions": "A level is the Fermi level at which two relaxed charges are equal in energy, whatever barrier lies between them. A vertical level keeps the atoms of its first charge, and has no attraction between electron and hole. Each method's edges are its own highest filled and lowest empty levels of the same cell with nothing added. They can be tail states, and they and the film's own traps can lie on the miscoordinated atoms that a fast quench leaves. U is the level at which a charge gains an electron less that at which it loses one. It is given only at sites where every carrier is on or beside the defect, so its mean needn't be the difference of the mean levels. A carrier counts as spread if under about half of it lies in a sphere of 15 atoms' volume. So small a cell can't hold a shallow, hydrogen-like state. A state with no unpaired electron is spin-restricted. Each method has its own state of each charge, which is the lowest that it found, except that one with a spread carrier has to be 0.7 eV lower to count, and one with a carrier trapped elsewhere 0.5 eV. Charges that weren't tried can be lower, as the film itself can trap further carriers. A bond is any contact within 0.45 Å of the covalent radii's sum that no third atom bridges at over 80°. Formation energies have the Fermi level at the method's own valence edge, and exchange atoms with N₂ molecules. They leave out what the glass itself gained, where undoing the defect shows a gain. That as first relaxed is of the vacancy where it was made, with no search. An atom's spin or share is that in its Voronoi cell.", "charges_tried": ["+3", "+2", "+1", "0", "−1"], "site": "6 of 6", "place_angstrom": [2.98, 4.07, 9.14], "bonds_of_the_N_that_was_there_in_r2scan": "Al at 1.83, Al at 1.85, Al at 1.85, Al at 1.88 Å", "the_host_cells_atoms_by_number_of_bonds_in_r2scan": {"Al": {"4": 51, "5": 3}, "N": {"3": 1, "4": 49, "5": 4}}, "structure_before_relaxing_made_from_the_r2scan_host": {"lattice_angstrom": [[10.345, -0.01, -0.03], [-0.01, 10.449, 0.136], [-0.03, 0.136, 10.866]], "positions_angstrom": {"Al1": [2.64, 5.75, 8.43], "Al2": [3.62, 6.28, 2.15], "Al3": [2.04, 7.48, 6.22], "Al4": [5.3, 8.12, 1.53], "Al5": [7.94, 7.96, 10.66], "Al6": [5.84, 3.14, 5.08], "Al7": [6.92, 2.48, 2.46], "Al8": [7.65, 4.36, 9.12], "Al9": [6.53, 1.86, 7.75], "Al10": [9.34, 6.82, 5.36], "Al11": [10.36, 9.59, 3.05], "Al12": [4.44, 0.67, 1.73], "Al13": [5.62, 0.11, 3.79], "Al14": [2.45, 4.37, 10.92], "Al15": [2.85, 9.92, 7.93], "Al16": [1.67, 7.42, 3.79], "Al17": [7.8, 7.5, 7.73], "Al18": [8.33, 1.03, 4.96], "Al19": [0.64, 2.03, 5.98], "Al20": [1.8, 2.66, 8.92], "Al21": [5.23, 5.73, 10.55], "Al22": [6.14, 2.59, 10.86], "Al23": [9.36, 6.73, 2.47], "Al24": [0.4, 8.05, 8.86], "Al25": [0.54, 1.56, 3.34], "Al26": [3.15, 2.39, 3.88], "Al27": [5.68, 9.65, 6.61], "Al28": [4.69, 4.04, 8.49], "Al29": [10.06, 10.11, 10.99], "Al30": [8.53, 9.84, 7.49], "Al31": [0.27, 9.4, 5.95], "Al32": [2.78, 9.32, 10.89], "Al33": [9.11, 4.09, 4.35], "Al34": [3.48, 5.15, 5.01], "Al35": [10.17, 5.59, 10.41], "Al36": [7.68, 0.61, 10.3], "Al37": [5.56, 6.44, 7.21], "Al38": [9.65, 2.34, 0.02], "Al39": [3.6, 1.76, 6.74], "Al40": [4.8, 7.65, 4.52], "Al41": [7.97, 4.5, 6.61], "Al42": [4.19, 0.7, 9.64], "Al43": [6.62, 5.7, 3.8], "Al44": [1.18, 4.6, 2.5], "Al45": [5.08, 8.02, 9.23], "Al46": [2.92, 10.09, 4.82], "Al47": [0.63, 4.9, 7.14], "Al48": [1.4, 7.38, 0.96], "Al49": [4.95, 3.97, 2.18], "Al50": [7.71, 8.61, 4.57], "Al51": [1.81, 1.55, 1.06], "Al52": [8.36, 4.76, 1.29], "Al53": [7.67, 10.29, 2.05], "Al54": [9.46, 1.95, 8.0], "N55": [5.98, 4.13, 9.87], "N56": [0.46, 7.91, 2.46], "N57": [3.27, 7.87, 1.24], "N58": [9.7, 2.33, 4.52], "N59": [6.03, 7.5, 10.78], "N60": [3.22, 0.49, 0.4], "N61": [3.07, 8.22, 4.76], "N62": [5.84, 9.87, 2.08], "N63": [0.7, 6.13, 8.79], "N64": [7.28, 4.28, 4.94], "N65": [0.55, 7.65, 5.19], "N66": [1.05, 10.38, 4.45], "N67": [7.84, 1.72, 0.98], "N68": [8.13, 6.94, 3.87], "N69": [2.37, 2.3, 5.52], "N70": [3.87, 0.68, 3.49], "N71": [0.99, 8.83, 10.5], "N72": [4.44, 6.21, 8.76], "N73": [9.6, 5.1, 5.93], "N74": [1.31, 5.5, 0.75], "N75": [8.6, 8.37, 6.25], "N76": [0.31, 0.53, 1.61], "N77": [4.03, 4.94, 0.94], "N78": [1.45, 8.81, 7.45], "N79": [6.04, 1.22, 9.56], "N80": [8.82, 8.44, 8.93], "N81": [5.07, 6.1, 5.5], "N82": [7.96, 3.04, 7.82], "N83": [8.89, 6.48, 0.65], "N84": [5.23, 2.29, 1.53], "N85": [1.81, 2.74, 2.59], "N86": [3.94, 10.38, 6.47], "N87": [1.17, 2.86, 10.68], "N88": [6.04, 8.19, 7.69], "N89": [8.58, 10.01, 3.69], "N90": [6.69, 1.64, 4.13], "N91": [2.9, 1.29, 8.42], "N92": [3.86, 9.33, 9.39], "N93": [2.34, 5.64, 6.58], "N94": [5.27, 6.83, 2.89], "N95": [7.3, 5.74, 7.82], "N96": [5.13, 2.9, 6.97], "N97": [8.31, 9.46, 0.56], "N98": [9.69, 4.82, 2.73], "N99": [4.41, 3.75, 4.01], "N100": [9.81, 0.56, 6.61], "N101": [7.1, 0.41, 6.77], "N102": [9.38, 1.06, 9.64], "N103": [6.82, 4.38, 2.23], "N104": [5.96, 9.05, 4.88], "N105": [8.92, 4.17, 10.49], "N106": [0.53, 3.06, 7.61], "N107": [2.39, 5.72, 3.46]}}, "gap_in_hse06_ev": 3.47, "gap_in_r2scan_ev": 2.75, "levels": [{"charges": "+3/+2", "above_valence_edge_in_hse06_ev": 1.7, "below_conduction_edge_in_hse06_ev": 1.77, "above_valence_edge_in_r2scan_ev": 1.06}, {"charges": "+2/+1", "above_valence_edge_in_hse06_ev": 0.86, "below_conduction_edge_in_hse06_ev": 2.61, "above_valence_edge_in_r2scan_ev": 0.32}, {"charges": "+1/0", "above_valence_edge_in_hse06_ev": 2.61, "below_conduction_edge_in_hse06_ev": 0.85, "above_valence_edge_in_r2scan_ev": 2.0}, {"charges": "0/−1", "above_valence_edge_in_hse06_ev": 2.89, "below_conduction_edge_in_hse06_ev": 0.57, "above_valence_edge_in_r2scan_ev": 2.42}, {"charges": "+3/+1", "above_valence_edge_in_hse06_ev": 1.28, "below_conduction_edge_in_hse06_ev": 2.19, "above_valence_edge_in_r2scan_ev": 0.69}], "vertical_levels": [{"from_charge": "+2", "to_charge": "+3", "above_valence_edge_in_hse06_ev": 0.32, "below_conduction_edge_in_hse06_ev": 3.15}, {"from_charge": "+2", "to_charge": "+1", "above_valence_edge_in_hse06_ev": 2.74, "below_conduction_edge_in_hse06_ev": 0.73}, {"from_charge": "+1", "to_charge": "+2", "above_valence_edge_in_hse06_ev": -0.38, "below_conduction_edge_in_hse06_ev": 3.85, "notes_on_hse06": ["Here it lies within the valence band."]}, {"from_charge": "+1", "to_charge": "0", "above_valence_edge_in_hse06_ev": 3.54, "below_conduction_edge_in_hse06_ev": -0.07, "notes_on_hse06": ["Here it lies within the conduction band."]}, {"from_charge": "0", "to_charge": "+1", "above_valence_edge_in_hse06_ev": 1.68, "below_conduction_edge_in_hse06_ev": 1.79}, {"from_charge": "0", "to_charge": "−1", "above_valence_edge_in_hse06_ev": 3.87, "below_conduction_edge_in_hse06_ev": -0.4, "notes_on_hse06": ["Here it lies within the conduction band."]}, {"from_charge": "−1", "to_charge": "0", "above_valence_edge_in_hse06_ev": 1.92, "below_conduction_edge_in_hse06_ev": 1.55}], "u_by_charge_in_hse06_ev": {"+2": -0.83, "+1": 1.75, "0": 0.28}, "neutral_formation_energy_as_first_relaxed_in_hse06_ev": 4.53, "neutral_formation_energy_as_first_relaxed_in_r2scan_ev": 4.75, "states_in_hse06": [{"charge": "+3", "unpaired_electrons": 0, "lowest_of_the_charges_tried_at_fermi_levels": "below 1.28 eV", "formation_energy_in_hse06_ev": -0.64, "formation_energy_in_r2scan_ev": 1.36, "correction_included_in_hse06_ev": 1.04, "unpaired_electrons_tried_in_either_method": [0], "starts": {"HSE06": 1, "r²SCAN": 10}, "largest_force_ev_per_angstrom": 0.012, "relaxed_positions_of_atoms_that_moved_over_0.15_angstrom": {"Al1": [2.52, 6.16, 8.23], "Al3": [2.06, 7.36, 6.08], "Al11": [10.3, 9.73, 2.82], "Al14": [2.42, 4.49, 11.22], "Al15": [3.27, 9.31, 7.84], "Al16": [1.68, 7.65, 3.73], "Al19": [0.7, 1.85, 5.98], "Al24": [0.48, 7.85, 8.93], "Al27": [5.83, 9.65, 6.62], "Al28": [4.73, 3.76, 8.43], "Al30": [8.7, 9.74, 7.49], "Al31": [0.0, 9.49, 5.52], "Al35": [10.2, 5.43, 10.49], "Al37": [5.44, 6.34, 7.36], "Al38": [9.56, 2.17, 0.2], "Al39": [3.76, 1.77, 6.78], "Al42": [4.24, 0.91, 9.67], "Al44": [1.16, 4.71, 2.65], "Al45": [5.37, 8.43, 9.44], "Al46": [2.84, 10.32, 4.88], "N61": [3.03, 8.4, 4.8], "N63": [0.7, 5.89, 8.88], "N66": [0.98, 10.44, 4.23], "N69": [2.45, 1.87, 5.5], "N72": [4.23, 5.65, 8.74], "N74": [1.27, 5.58, 0.89], "N76": [0.22, 0.79, 1.43], "N78": [2.06, 8.0, 7.82], "N81": [4.91, 6.2, 5.66], "N86": [4.07, 10.39, 6.66], "N87": [1.4, 3.08, 10.62], "N91": [3.49, 2.28, 8.62], "N92": [3.96, 9.53, 9.49], "N93": [2.24, 5.49, 6.49], "N96": [5.32, 2.86, 6.83], "N100": [10.09, 0.35, 6.71], "N101": [7.31, 0.39, 6.72], "N105": [8.94, 4.03, 10.6], "N106": [0.63, 2.95, 7.56], "N107": [2.37, 5.87, 3.52]}}, {"charge": "+2", "unpaired_electrons": 1, "carriers": "on or beside the defect", "formation_energy_in_hse06_ev": 1.06, "formation_energy_in_r2scan_ev": 2.42, "correction_included_in_hse06_ev": 0.39, "atoms_with_most_spin": [{"atom": "Al14", "spin": 0.28, "from_where_the_vacancy_was_made_angstrom": 2.0, "bonds": "N at 1.81, N at 1.87, N at 1.94 Å"}, {"atom": "Al20", "spin": 0.16, "from_where_the_vacancy_was_made_angstrom": 1.7, "bonds": "N at 1.81, N at 1.82, N at 1.82 Å"}], "unpaired_electrons_tried_in_either_method": [1], "starts": {"HSE06": 1, "r²SCAN": 22}, "largest_force_ev_per_angstrom": 0.014, "relaxed_positions_of_atoms_that_moved_over_0.15_angstrom": {"Al1": [2.53, 6.11, 8.3], "Al3": [2.07, 7.36, 6.13], "Al11": [10.31, 9.7, 2.85], "Al14": [2.4, 4.56, 10.96], "Al15": [3.25, 9.33, 7.85], "Al16": [1.68, 7.6, 3.75], "Al19": [0.71, 1.86, 6.01], "Al20": [1.83, 2.88, 8.96], "Al24": [0.47, 7.88, 8.93], "Al27": [5.83, 9.66, 6.61], "Al28": [4.7, 3.8, 8.45], "Al30": [8.7, 9.77, 7.51], "Al31": [0.0, 9.47, 5.57], "Al38": [9.66, 2.25, 0.15], "Al39": [3.76, 1.77, 6.8], "Al42": [4.26, 0.91, 9.68], "Al45": [5.33, 8.35, 9.4], "Al46": [2.84, 10.3, 4.9], "N61": [3.05, 8.36, 4.82], "N63": [0.6, 5.95, 8.84], "N66": [0.99, 10.41, 4.27], "N69": [2.46, 1.87, 5.51], "N72": [4.33, 5.77, 8.7], "N76": [0.25, 0.72, 1.48], "N78": [2.07, 7.99, 7.85], "N86": [4.06, 10.39, 6.66], "N87": [1.25, 3.01, 10.68], "N91": [3.5, 2.26, 8.63], "N92": [3.98, 9.53, 9.49], "N93": [2.29, 5.49, 6.51], "N96": [5.31, 2.87, 6.83], "N100": [10.11, 0.36, 6.74], "N101": [7.31, 0.41, 6.71]}}, {"charge": "+1", "unpaired_electrons": 0, "carriers": "on or beside the defect", "lowest_of_the_charges_tried_at_fermi_levels": "above 1.28 eV and below 2.61 eV", "formation_energy_in_hse06_ev": 1.92, "formation_energy_in_r2scan_ev": 2.74, "correction_included_in_hse06_ev": 0.12, "shortest_new_or_shortened_unbridged_contacts_between_the_films_cations": ["Al1–Al14 at 2.78 Å"], "unpaired_electrons_tried_in_either_method": [0, 2], "starts": {"HSE06": 1, "r²SCAN": 28}, "largest_force_ev_per_angstrom": 0.026, "relaxed_positions_of_atoms_that_moved_over_0.15_angstrom": {"Al15": [2.98, 9.58, 7.83], "Al20": [1.85, 2.89, 8.93], "Al28": [4.58, 3.5, 8.5], "N55": [5.87, 4.07, 9.79], "N72": [4.31, 6.36, 8.84], "N91": [3.41, 1.99, 8.58], "N96": [5.26, 2.83, 6.84]}}, {"charge": "0", "unpaired_electrons": 1, "carriers": "on or beside the defect", "lowest_of_the_charges_tried_at_fermi_levels": "above 2.61 eV and below 2.89 eV", "formation_energy_in_hse06_ev": 4.53, "formation_energy_in_r2scan_ev": 4.74, "shortest_new_or_shortened_unbridged_contacts_between_the_films_cations": ["Al1–Al14 at 2.62 Å"], "atoms_with_most_spin": [{"atom": "Al28", "spin": 0.21, "from_where_the_vacancy_was_made_angstrom": 1.8, "bonds": "N at 1.93, N at 1.97, N at 2.17 Å"}, {"atom": "Al14", "spin": 0.2, "from_where_the_vacancy_was_made_angstrom": 1.9, "bonds": "N at 1.84, N at 1.90, N at 1.96, Al at 2.62 Å"}, {"atom": "Al1", "spin": 0.18, "from_where_the_vacancy_was_made_angstrom": 1.8, "bonds": "N at 1.90, N at 1.90, N at 2.06, Al at 2.62 Å"}], "unpaired_electrons_tried_in_either_method": [1], "starts": {"HSE06": 1, "r²SCAN": 29}, "largest_force_ev_per_angstrom": 0.025, "relaxed_positions_of_atoms_that_moved_over_0.15_angstrom": {"Al14": [2.39, 4.55, 10.88], "Al20": [1.94, 2.76, 8.88], "N87": [1.3, 2.95, 10.63]}}, {"charge": "−1", "unpaired_electrons": 0, "carriers": "on or beside the defect", "lowest_of_the_charges_tried_at_fermi_levels": "above 2.89 eV", "formation_energy_in_hse06_ev": 7.43, "formation_energy_in_r2scan_ev": 7.17, "correction_included_in_hse06_ev": 0.24, "shortest_new_or_shortened_unbridged_contacts_between_the_films_cations": ["Al1–Al28 at 2.41 Å", "Al1–Al20 at 2.77 Å", "Al1–Al14 at 2.78 Å"], "unpaired_electrons_tried_in_either_method": [0], "starts": {"HSE06": 1, "r²SCAN": 17}, "largest_force_ev_per_angstrom": 0.024, "relaxed_positions_of_atoms_that_moved_over_0.15_angstrom": {"Al1": [3.12, 5.33, 8.19], "Al9": [6.7, 1.75, 7.66], "Al14": [2.36, 4.64, 10.77], "Al15": [2.96, 9.56, 7.85], "Al20": [1.91, 2.95, 8.93], "Al21": [5.14, 5.74, 10.4], "Al28": [4.72, 3.54, 8.22], "Al35": [10.02, 5.64, 10.4], "Al37": [5.46, 6.33, 7.33], "Al47": [0.55, 4.99, 7.27], "N55": [5.89, 4.07, 9.77], "N63": [0.2, 6.16, 8.74], "N69": [2.42, 2.12, 5.52], "N72": [4.3, 6.53, 8.9], "N91": [3.44, 2.0, 8.54], "N92": [3.86, 9.49, 9.4], "N96": [5.36, 2.58, 6.71], "N100": [9.94, 0.53, 6.71], "N101": [7.24, 0.34, 6.64]}}]}